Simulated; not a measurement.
{"formula": "ZnCO3", "space_group": "R-3c", "property": "relaxed structure and ground state", "method": {"name": "r²SCAN", "program": "dft", "in_general": "The crystal is relaxed with density functional theory in a plane-wave PAW code, using r²SCAN, a meta-GGA functional, with spin. DFT starts from a learned potential's guess (PET-MAD or PET-OMat) where that lies near the starting structure, and from the starting structure too where the guess goes far. A few collinear magnetic orders are tried wherever a moment survives, and the relaxation keeps the starting symmetry unless such an order lowers it. All this is at 0 K, for perfectly ordered crystals, without zero-point energy, spin–orbit coupling, a Hubbard U or long-range dispersion forces."}, "structure": {"cell": {"a": 4.651, "c": 14.962}, "sites": [["Zn", "6b", 0, 0, 0], ["C", "6a", 0, 0, 0.25], ["O", "18e", 0.2763, 0, 0.25]], "relaxed_in": "r²SCAN", "starting_structure": "a measured one from the Crystallography Open Database", "before_relaxation": {"space_group": "R-3c", "cell": {"a": 4.653, "c": 15.025}, "sites": [["Zn", "6b", 0, 0, 0], ["C", "6a", 0, 0, 0.25], ["O", "18e", 0.2764, 0, 0.25]]}}, "values": {"volume_Å3_per_atom": 9.34, "density_g_per_cm3": 4.46, "formation_energy_eV_per_atom": -1.574, "cohesive_energy_eV_per_atom": 5.1, "band_gap_eV": 4.41, "least_direct_gap_eV": 5.34, "magnetic_order": "none"}, "measured": ["Measured at an unlisted temperature: a = 4.653 Å and c = 15.025 Å (American Mineralogist 46, 1283, 1961; COD 9000099). The relaxed volume is 0.5% smaller. In the measured cell, the relaxed fractional coordinates put every atom within 0.01 Å of its measured place."], "notes_on_the_results": {"notes": ["Relaxed ZnCO₃: space group R-3c, 10 atoms in the primitive cell, 9.34 Å³ per atom, 4.46 g/cm³", "Neighbours: Zn has 6 O at 2.11 Å [ZnO₆ octahedron]. C has 3 O at 1.29 Å. O has 1 C at 1.29 Å and 2 Zn at 2.11 Å. The shortest Zn–Zn distance is 3.66 Å.", "Formation energy: −1.574 eV per atom, from hcp Zn (space group P6_3/mmc), graphite (space group P6_3/mmc) and O₂ molecules.", "Cohesive energy: 5.10 eV per atom, from free atoms. The elements' own are Zn 1.47, C 7.61, O 2.84.", "Magnetism: no moments survive from a start with parallel spins.", "Band gap (r²SCAN): 4.41 eV, indirect, from the zone-boundary point k = (0, 0.5, 1) to a point near k = (0, 0, 1). The least direct gap is 5.34 eV, at a point near k = (0, 0, 0.62). Here k is in the reciprocal axes of the conventional cell."]}, "run_times": {"this_calculation": ["r²SCAN single point, 2 runs (10 atoms): 4 s (448 k-points) and 7 s (100 k-points, spin-polarised) on 4 vCPUs (AMD EPYC).", "r²SCAN relaxation (10 atoms, 100 k-points, 3 steps): 5 s on 4 vCPUs (AMD EPYC).", "r²SCAN single point with band energies, 3 runs (10 atoms, 100 k-points): from 3 s (bands at 40 k-points) to 5 s (bands at 91 k-points) on 4 vCPUs (AMD EPYC), summing to 11 s.", "Together these used 1.8 vCPU-minutes."]}}